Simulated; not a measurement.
{"formula": "BaLaInS4", "space_group": "P2_1/m", "property": "Bader charges", "method": {"name": "r²SCAN+rVV10, with Bader's analysis of the density", "program": "our DFT code", "known_error": "In our tests on over 100 crystals, our DFT code's and VASP's mean charges of an element differed by 0.01 e in the median, and by about 0.3 e at most, in perchlorates, where our DFT code's match a calculation with all the electrons."}, "notes": ["A Bader charge is not an oxidation state: in a salt it's usually smaller, and in an alloy it also counts how the atoms share the space.", "Our own script averages the atoms' charges, and gives any maximum of the density on a bond between two like atoms of a non-metal or metalloid to those atoms.", "The remaining notes are on the crystal's structure and ground state.", "The gap in r²SCAN+rVV10 is typically 20 to 30% too narrow, by our tests."], "structure": {"cell": {"a": 6.905, "b": 6.819, "c": 8.552, "beta": 107.59}, "sites": [["Ba", "2e", 0.2498, 0.25, 0.0586], ["La", "2e", 0.2235, 0.25, 0.5563], ["In", "2e", 0.7625, 0.25, 0.6813], ["S", "2e", 0.5434, 0.25, 0.401], ["S", "2e", 0.5623, 0.25, 0.8685], ["S", "4f", 0.0138, 0.514, 0.7297]], "relaxed_in": "r²SCAN+rVV10", "starting_structure": "a calculated one from the Alexandria database"}, "values": {"mean_charges_e": {"Ba": 1.53, "La": 1.94, "In": 1.24, "S": -1.18}, "mean_basin_volumes_Å3": {"Ba": 27.4, "La": 21.5, "In": 17.0, "S": 31.5}}, "ground_state": {"method": "r²SCAN+rVV10", "program": "our DFT code", "energy_above_hull_meV_per_atom": 88, "magnetic_order": "none"}, "run_times": {"this_property": ["Our DFT code, r²SCAN+rVV10 single point with Bader charges (14 atoms, 96 k-points): 12 s on 16 vCPUs (AMD EPYC)."]}}